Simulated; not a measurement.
{"formula": "MnCuAl2", "space_group": "P4/mmm", "property": "magnetic ordering temperature, exchange couplings and magnons", "method": {"name": "r²SCAN linear response, with a classical Monte Carlo", "program": "The DFT code and UppASD 6.0.2"}, "notes": ["The spins are turned slightly, with all the electrons free to relax, and the energy is mapped on E = −Σ J e·e over pairs of unit vectors, so a positive J favours parallel spins.", "The Curie–Weiss temperature is much rougher than an ordering temperature, and can have the wrong sign where couplings compete.", "A coupling's neighbours are the number of such pairs that an atom of its first site has, on average.", "The remaining notes are on the crystal's structure and ground state.", "r²SCAN can give a metal moments that are too large, or that the real one lacks, and can choose the wrong order."], "caution": "Some of these results are doubtful; see the notes after them.", "values": {"curie_temperature_K": 827, "mean_field_temperature_K": 1060, "curie_weiss_temperature_K": 1060, "model_keeps_the_order": true, "magnon_bandwidth_meV": 342, "mean_spins_with_what_they_induce_μB": {"Mn": 2.83}, "chief_couplings": [{"pair": "Mn–Mn", "distance_Å": 3.47, "neighbours": 2, "J_meV": -2.3}, {"pair": "Mn–Mn", "distance_Å": 3.91, "neighbours": 4, "J_meV": 18.2}, {"pair": "Mn–Mn", "distance_Å": 5.23, "neighbours": 8, "J_meV": 22.0}, {"pair": "Mn–Mn", "distance_Å": 5.54, "neighbours": 4, "J_meV": 18.3}, {"pair": "Mn–Mn", "distance_Å": 6.53, "neighbours": 8, "J_meV": -1.6}, {"pair": "Mn–Mn", "distance_Å": 8.75, "neighbours": 8, "J_meV": -2.2}, {"pair": "Mn–Mn", "distance_Å": 11.07, "neighbours": 4, "J_meV": 5.1}]}, "structure": {"cell": {"a": 3.915, "c": 3.468}, "sites": [["Mn", "1a", 0, 0, 0], ["Cu", "1c", 0.5, 0.5, 0], ["Al", "2e", 0, 0.5, 0.5]], "relaxed_in": "r²SCAN", "starting_structure": "a calculated one from the Alexandria database"}, "ground_state": {"method": "r²SCAN", "program": "dft", "energy_above_hull_meV_per_atom": 0, "magnetic_order": "ferromagnetic"}, "notes_on_the_results": {"notes": ["In this calculation it is a metal.", "All of one atom's couplings add up to: Mn +275 meV. The model fades them out between 12 and 24 Å, and each sum is of the faded ones, though the chief couplings are given whole.", "In the model this order is stable against every small turn, so no spiral, canting or other order lies lower.", "Couplings that oppose this order cancel 33% of those that favour it. The Monte Carlo's figure is sensitive to errors in that share.", "The magnons are from linear spin-wave theory without anisotropy, and the stiffness D of ħω = Dq² is 426 meV Å², the geometric mean of three principal values that run from 200 to 620. That is an exchange stiffness A of 9.1 pJ/m. But the long waves depend too much on distant couplings for that to be given as a value. The higher magnons would be broadened by the electrons' spin flips.", "The response is on a k-mesh of 2,000 points, with a smearing of 0.1 eV.", "A metal's distant couplings converge slowly. In our test on 142 metals of up to 16 atoms, by the force theorem, a k-mesh 1.5 times as fine, with the couplings faded out by 36 Å, changed the mean-field temperature by a median 1%. It changed those stiffnesses and magnon speeds that we would give as values by a median 3%, and one in ten by over 14%, and it reversed the order's stability against small turns in 9 of the metals.", "The remaining notes are on the crystal's structure and ground state.", "The crystal's relaxation began in space group Cmmm with 4 atoms in the primitive cell, and ended within 0.03 Å of the higher symmetry of space group P4/mmm."]}, "run_times": {"this_property": ["r²SCAN single point (4 atoms, 250 k-points, spin-polarised, light settings): 5 s on 4 vCPUs (AMD EPYC).", "r²SCAN single point with exchange couplings (4 atoms, 2,000 k-points, spin-polarised): 3.3 min on 4 vCPUs (Intel Xeon).", "UppASD, classical Heisenberg Monte Carlo temperature scan with the model's ground state and spin waves (1 spin and 546 couplings per cell, supercells of some thousands of spins): 4.0 min on 4 vCPUs (AMD EPYC).", "Together these used 30 vCPU-minutes."]}}